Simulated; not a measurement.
{"film": "amorphous In–Ga oxide (In:Ga = 1:1)", "defect": "an oxygen vacancy", "method": "Plane-wave PAW DFT in VASP 6.6.1, with the potentials In_d, Ga_d_GW, Zn, O and H, at 450 eV, in a periodic amorphous cell of about 72 metal atoms, made self-consistent at the one k-point (¼, ¼, ¼). Each run begins with a rough one in PBEsol, which in a charged cell gives a BRMIX warning, as it starts from neutral atoms. Every run is a single point at a structure that r²SCAN relaxed in our DFT code, in a cell that a learned potential had quenched. A defect's structure is a minimum from a search about one site. It needn't be the lowest there, nor its charge the stable one. The cell has one defect for about 100 O, and a uniform background cancels any charge. Its O are matched to the perfect film's by the least movement, which also names any vacant site, and a distance from the defect is from the nearest of that site and its H. r²SCAN and LAK are meta-GGAs, and HSE06 is a screened hybrid. A quadrupole coupling, as NMR sees it, is C_Q = eQV_zz/h, where V_zz is the largest principal value in size of the electric field gradient at the nucleus, with the atoms at rest and no spin. η is that tensor's asymmetry, from 0 to 1, and near 1 the sign of C_Q means little. Q is 2.85783 for ²H, −25.58 for ¹⁷O, 772 for ¹¹⁵In, 107 for ⁷¹Ga and 122 for ⁶⁷Zn, in mb (Pyykkö, Mol. Phys. 116, 1328, 2018), the last good to 8%. The cores are frozen, so their polarisation is left out. The atoms described are any H, any hydroxyl's O, the nearest metal to any H on metal and, where electrons are trapped, the nearby metal or pair of metals whose spheres gain most s electrons in r²SCAN. Beside an H, those must also match the metals that hold the electrons in our DFT code. If that leaves no O or no metal, the most changed one is added, which is that within 4 Å whose 1s level the defect moves most, up or down. In, Ga and Zn count as bonded to O within 2.65, 2.35 and 2.5 Å, and to H within 2.45, 2.2 and 2.25, and H to O within 1.3.", "film's_making": "The film is modelled by 8 cubic, periodic and stoichiometric cells of 180 atoms, with no surface and no hydrogen of their own. A learned potential cooled each from a melt, at 10 K/ps from 1,900 to 700 K, at no pressure. r²SCAN relaxed the cells to zero pressure, though a cube keeps a shear stress of about 1 GPa, and aged them: it put a vacancy (neutral, and +2) or a proton at each O, or a hydride beside each metal atom, relaxed, undid that and relaxed again, and kept any form that was over 0.04 eV lower with no O–O or metal–metal bond. A wider search can still find lower ones. A sputtered or ALD film isn't made so, and its structure may differ.", "known_errors": "Against PySCF's r²SCAN with all electrons in 11 small molecules, the gradients at In, Ga and Zn were on average 10 to 12% too small with the usual potentials, and 2 to 4% with semicore ones, which free the next s and p shells. With either they were about 4% too small at O, and 3% too large at H. In four cells of amorphous InGaZnO₄, semicore potentials raised In's by 10%, Ga's by 9% and Zn's by 4%. No value here is corrected for that. In five defects' cells with the usual potentials, a cutoff of 600 eV or four k-points moved an element's in r²SCAN by under 1% on average. No larger cell was tried, and no second code has repeated a film.", "lab_check": "Against seven measured couplings of Zn, Ga and O in crystalline oxides and hydroxides, r²SCAN's median miss was 20%, which misses our bar of 15%, LAK's 20% and HSE06's 18%. r²SCAN's were 20 to 26% too small at three Ga, 43% at the one Zn, and up to 17% too large at three O. With semicore potentials, which we tried afterwards, its median miss was 18%. We found none at In or H, or in a film.", "series": "Quadrupole couplings: oxygen vacancies in amorphous In–Ga oxide (In:Ga = 1:1)", "cell": {"name": "cell 5, site 125", "atoms_with_no_defect": "In36 Ga36 O108", "side_Å": 13.21, "film's_density_g/cm³": 6.02}, "charge": "+2", "metals_about_the_vacant_site_in_the_perfect_film": "InGa2", "atoms_within_4_Å_of_the_defect_or_described_below,_by_their_numbers_in_this_cell,_xyz_in_Å": "the vacant site: 0.00 0.00 0.00; In 5: 0.66 -0.88 -2.18; O 177: -2.30 1.18 -0.60; O 153: 1.92 -1.81 -0.89; O 98: 1.20 1.11 -2.28; O 176: -0.81 1.86 1.98; Ga 48: -1.34 2.54 0.38; O 145: -1.70 -0.67 2.60; O 165: 0.02 3.19 -0.55; O 168: -1.21 -0.60 -2.95; O 77: 0.47 -2.59 1.91; In 29: 2.04 2.48 -0.95; O 105: 3.10 1.25 0.35; O 75: -2.11 -2.59 0.39; O 132: 1.26 -0.31 3.15; Ga 60: -2.24 0.85 -2.48; Ga 62: -3.04 -1.19 1.35; Ga 46: -0.15 -1.52 3.33; In 7: 1.05 1.69 3.10; Ga 53: -0.61 -3.58 0.83; In 3: 3.63 -0.51 -0.67", "about_this_form": ["The film doesn't go back once this defect is undone, so its changes include a lasting rearrangement."], "nuclei": [{"nucleus": "¹⁷O of atom 153", "is": "the most changed O within 4 Å", "neighbours_(and_how_many_O_each_metal_has)": "Ga at 1.98 Å (5 O), In at 2.03 Å (4 O), In at 2.16 Å (5 O)", "from_the_defect_Å": 2.78, "in_the_perfect_film": "Ga at 1.91 Å (5 O), In at 2.08 Å (5 O), In at 2.13 Å (5 O)", "moved_from_there_Å": 0.16, "in_the_perfect_film_in_r²SCAN": {"C_Q_MHz": 5.97, "η": 0.16}, "C_Q_MHz": {"r²SCAN": 5.92, "LAK": 5.53, "HSE06": 6.13}, "η": {"r²SCAN": 0.56, "LAK": 0.59, "HSE06": 0.56}}, {"nucleus": "¹¹⁵In of atom 5", "is": "the most changed metal within 4 Å", "neighbours": "O at 2.03, 2.04, 2.06 and 2.11 Å; nearest metal In at 3.24 Å", "from_the_defect_Å": 2.44, "in_the_perfect_film": "O at 2.08, 2.08, 2.08, 2.16 and 2.18 Å; nearest metal In at 3.30 Å", "moved_from_there_Å": 0.26, "in_the_perfect_film_in_r²SCAN": {"C_Q_MHz": -183, "η": 0.74}, "C_Q_MHz": {"r²SCAN": -293, "LAK": -289, "HSE06": -317}, "η": {"r²SCAN": 0.32, "LAK": 0.33, "HSE06": 0.31}}], "other_atoms_within_4_Å": {"columns": "the atom (and its neighbours), its distance from the defect in Å, C_Q in MHz in the perfect film in r²SCAN, the same here in r²SCAN, LAK and HSE06, and η here in r²SCAN", "rows": ["O 177 (Ga3) 2.66 6.09 4.85 4.52 5.05 0.46", "O 98 (In3) 2.80 5.68 6.05 5.62 6.32 0.24", "O 176 (InGa2) 2.83 5.64 6.25 5.84 6.46 0.32", "Ga 48 (4 O) 2.90 -15.6 26.2 26.3 27.3 0.74", "O 145 (Ga4) 3.18 3.72 -3.81 -3.65 -3.91 0.25", "O 165 (In2Ga) 3.24 5.13 5.57 5.21 5.79 0.53", "O 168 (In2Ga) 3.24 5.40 5.86 5.59 6.05 0.39", "O 77 (InGa2) 3.26 4.88 4.66 4.34 4.85 0.40", "In 29 (5 O) 3.35 184 205 201 214 0.49", "O 105 (In3) 3.36 5.71 5.08 4.59 5.40 0.49", "O 75 (Ga3) 3.37 5.23 5.31 4.83 5.56 0.44", "O 132 (In2Ga) 3.41 5.40 6.23 5.75 6.48 0.63", "Ga 60 (4 O) 3.45 15.1 11.1 11.2 11.5 0.06", "Ga 62 (5 O, was 4 O) 3.53 -26.0 -17.9 -18.2 -18.8 0.71", "Ga 46 (5 O, was 4 O) 3.66 -9.2 12.9 13.1 13.5 0.64", "In 7 (4 O, was 5 O) 3.68 208 256 254 275 0.94", "Ga 53 (4 O) 3.73 -7.1 8.6 8.6 8.9 0.67", "In 3 (5 O) 3.73 84 -107 -106 -112 0.94"]}, "run_times": ["r²SCAN ground state, with core levels and field gradients, in VASP, 2 runs (179 to 180 atoms): 792 to 935 s each on 16 vCPUs (AMD EPYC, Intel Xeon).", "LAK ground state, with core levels and field gradients, in VASP (179 atoms): 779 s on 16 vCPUs (AMD EPYC).", "HSE06 ground state, with core levels and field gradients, in VASP (179 atoms): 2,720 s on 16 vCPUs (AMD EPYC)."]}